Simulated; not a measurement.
{"formula": "GeSi", "crystal": "ordered SiGe", "space_group": "F-43m", "property": "how much a point defect lowers the lattice thermal conductivity", "of": {"defect": "Ga on Si's site", "site": "4c (0.25, 0.25, 0.25)", "charge": -1, "unpaired_electrons": 0, "guest's_distance_from_that_site_in_r²SCAN_Å": 0.0, "masses_amu": {"Ga": 69.7, "Si": 28.1}, "1e20_per_cm3_as_percent_of_the_atoms": 0.21}, "series": ["Defects on Si's site in ordered SiGe, at a charge of −1, as scatterers of heat", "Ga on Si's site in ordered SiGe, at each charge, as a scatterer of heat", "Ga on Si's site in different crystals, at a charge of −1, as a scatterer of heat"], "method": {"programs": "VASP 6.6.1 for the forces, phono3py 4.13 for three-phonon scattering and the Boltzmann equation, FourPhonon 1.3 for four-phonon scattering, and our own scripts for the sum over the three lowest branches, isotope scattering (by Tamura's formula), relaxations, force constants and T-matrix", "steps": ["The defect's spin and starting structure were taken from a separate search of ours in VASP, among several structures. By that search's energies in r²SCAN, set against HSE06's band edges, this is its stable charge for Fermi levels from 0.03 to 1.09 eV above the valence-band top, in a gap of 1.09 eV.", "It was relaxed in r²SCAN in supercells of 64 and 216 sites, and from r²SCAN's structure in HSE06 and in PBEsol in 64, each at that method's own lattice constants, in a uniform background charge. Since one k-point can distort a defect in the small supercell, r²SCAN relaxed it there with 4 symmetric ones, and the force that one alone then leaves was taken out of the other two methods' relaxations. Its distances and stretching constants are given for the large supercell in r²SCAN, and for the small one in the other two.", "In each of those, force constants were calculated for the guest and its first neighbours, and for any far-moved or spin-bearing atoms and their neighbours, by moves of ±0.02 Å, with symmetry used for equivalent atoms. In r²SCAN's small supercell that was done for the nearest 17 atoms, out to about the second neighbours, and every method takes the outer ones' part from there. HSE06 and PBEsol take the change from the small supercell to the large one from r²SCAN. Further out, to about 11 Å, the change in the force constants comes from the defect's strain and the pure crystal's third-order constants.", "Each phonon's rate of scattering is the T-matrix's, which holds to all orders for one defect in an endless crystal (after Mingo and others, 2010). It's averaged over the defect's orientations, multiplied by the concentration, and added to the phonon's other rates. A rate that is given for a frequency is a weighted mean over the phonons within about 12% of it, each scaled to it as the fourth power (or within about 20% and as the square, for the pure crystal's). So near a sharp resonance it can be far from the rate at that very frequency. Mass and bonds interfere, so their separate parts don't add up to the whole. A resonance here is a frequency at which one scattering channel's phase shift rises through an odd multiple of π/2, where that channel scatters as strongly as it can. It may be sharp or very broad, and is counted only if the shift goes on by at least 0.1π before it falls back. The shifts are found with the crystal's spectrum smoothed over about 0.2% of its highest frequency, so a resonance that needs a sharper feature of that spectrum, such as a flat band's edge, isn't counted. In 200 tests on coarser grids of frequencies and wavevectors, 96% gave the same result within 3%. In the others the lowest resonance moved by up to 60%, or was found on only one grid.", "The pure crystal was relaxed in each method, at 0 K and with no thermal expansion. HSE06's was relaxed in r²SCAN with the hybrid's change in the forces and stress added, as found in a supercell of 64 atoms.", "Its harmonic force constants come from moving each atom by ±0.02 Å, in r²SCAN in a supercell of 216 atoms. HSE06's and PBEsol's are those, plus the method's own difference from r²SCAN in 64 atoms. Each supercell has one k-point, away from Γ, and a cutoff of 420 eV. The host's Ge has its d shell in the PAW core. The dipoles' long-range part has VASP's Born charges in PBEsol, and the electronic permittivity in r²SCAN from our DFT code.", "Its third- and fourth-order constants were fitted to the forces in small, randomly shaken supercells, in r²SCAN and in PBEsol. HSE06 has no fit of its own. It takes r²SCAN's, with the third order multiplied by 1.01, the ratio of the two methods' cubic forces in one shaken supercell.", "The conductivity is the lattice's alone, with three-phonon, four-phonon and natural isotope scattering, and is a mean over directions unless one is named. Relaxation times were summed over a mesh of 29,791 wavevectors, except in the three lowest branches, which our own script summed over 6,000 distinct ones that crowd towards Γ. There the three- and four-phonon rates are interpolated, with the three-phonon ones near Γ calculated on meshes two and four times as fine. For longer waves than were calculated, both are taken to fall as the square of the frequency. What the full solution of the Boltzmann equation adds to the relaxation times' result was taken from a mesh of 9,261 wavevectors, and the tunnelling between branches was added."], "known_error": "This method missed our pass mark against measurements at 300 K. For 11 impurities that give few free carriers, r²SCAN's added thermal resistivity is typically off by a factor of 1.6, either way, where the mark was 1.5. The worst three are off by 2.5 to 3, and the conductivity itself typically by 22%. Of 21 pairs of their samples that differ clearly, 15 are in the right order. A twelfth impurity gave no result. It's much worse for dopants that give free carriers. For five in Si, 3C-SiC and GaN, the measured added resistivity is typically four times r²SCAN's, and can be far more, probably because the carriers' own scattering is left out. So these values aren't those of a crystal with that many free carriers. The change in the force constants is cut off beyond the nearest atoms, in every method alike. Against r²SCAN's own forces for a frozen sound wave, on ten dopants, that put the bonds' part of the scattering off by about 10% in the middle of the acoustic band, and by a typical factor of 1.5 (2.7 at worst) at the lowest frequencies tested, either way. Against published calculations of 12 defects, r²SCAN's added resistivity is within 40% for nine. For three shallow dopants it's about two to four times smaller than theirs, which we haven't explained."}, "results": {"r²SCAN": {"mean_conductivity_at_300_K_without_free_carriers_W_per_m_K": {"pure": 128, "1e17 per cm³": 128, "1e18 per cm³": 126, "1e19 per cm³": 114, "1e20 per cm³": 73.7, "1e21 per cm³": 33.9}, "defects_per_cm3_that_lower_it_by": {"a tenth": 8.8e+18, "half": 1.6e+20}, "with_1e20_defects_per_cm3": {"fall_at_300_K_percent": 42, "added_thermal_resistivity_at_300_K_m_K_per_kW": 5.7, "conductivity_at_300_K_with_part_of_the_scattering_W_per_m_K": {"the change of mass alone": 93.2, "the change of the bonds alone": 107}, "other_conductivities_W_per_m_K": {"at 200 K": {"pure": 194, "with_defects": 107}, "at 400 K": {"pure": 95.0, "with_defects": 58.0}, "at 600 K": {"pure": 61.1, "with_defects": 41.4}, "with boundaries that limit free paths to 20 nm, at 300 K": {"pure": 10.5, "with_defects": 8.77}, "with boundaries that limit free paths to 100 nm, at 300 K": {"pure": 29.5, "with_defects": 19.9}, "with boundaries that limit free paths to 1000 nm, at 300 K": {"pure": 73.1, "with_defects": 40.4}}, "below_which_half_of_the_heat_is_carried_by_relaxation_times_at_300_K": {"frequency_THz": {"pure": 2.1}, "free_path_nm": {"pure": 780}}, "mean_scattering_rates_of_phonons_at_300_K_per_ns": {"0.5 THz": {"by_the_defects": 0.0048, "by_their_mass_alone": 0.0032, "by_their_bonds_alone": 0.0014, "in_the_pure_crystal": 0.74}, "1 THz": {"by_the_defects": 0.092, "by_their_mass_alone": 0.058, "by_their_bonds_alone": 0.022, "in_the_pure_crystal": 1.9}, "1.5 THz": {"by_the_defects": 0.71, "by_their_mass_alone": 0.38, "by_their_bonds_alone": 0.13, "in_the_pure_crystal": 2.6}, "2 THz": {"by_the_defects": 6.1, "by_their_mass_alone": 2.0, "by_their_bonds_alone": 0.64, "in_the_pure_crystal": 4.0}, "3 THz": {"by_the_defects": 60, "by_their_mass_alone": 19, "by_their_bonds_alone": 18, "in_the_pure_crystal": 22}, "4 THz": {"by_the_defects": 31, "by_their_mass_alone": 10, "by_their_bonds_alone": 13, "in_the_pure_crystal": 33}}}, "lowest_resonance": "none up to 4.8 THz, below which over 90% of the pure crystal's heat is carried", "the_guest's_neighbours": [{"to": "4 Ge", "distance_Å": 2.42, "stretching_constant_eV_per_Å2": 7.0}], "Si's_neighbours_in_the_pure_crystal": [{"to": "4 Ge", "distance_Å": 2.4, "stretching_constant_eV_per_Å2": 7.3}], "principal_stiffnesses_against_moving_that_atom_alone_eV_per_Å2": {"Ga": [10.9, 10.9, 10.9], "Si in the pure crystal": [13.1, 13.1, 13.1]}}, "HSE06": {"mean_conductivity_at_300_K_without_free_carriers_W_per_m_K": {"pure": 133, "1e17 per cm³": 133, "1e18 per cm³": 131, "1e19 per cm³": 118, "1e20 per cm³": 76.0, "1e21 per cm³": 35.6}, "defects_per_cm3_that_lower_it_by": {"a tenth": 8.1e+18, "half": 1.6e+20}, "with_1e20_defects_per_cm3": {"fall_at_300_K_percent": 43, "added_thermal_resistivity_at_300_K_m_K_per_kW": 5.7, "conductivity_at_300_K_with_part_of_the_scattering_W_per_m_K": {"the change of mass alone": 97.1, "the change of the bonds alone": 109}, "other_conductivities_W_per_m_K": {"at 200 K": {"pure": 203, "with_defects": 111}, "at 400 K": {"pure": 99.5, "with_defects": 59.8}, "at 600 K": {"pure": 64.4, "with_defects": 42.8}, "with boundaries that limit free paths to 20 nm, at 300 K": {"pure": 10.7, "with_defects": 8.94}, "with boundaries that limit free paths to 100 nm, at 300 K": {"pure": 30.5, "with_defects": 20.2}, "with boundaries that limit free paths to 1000 nm, at 300 K": {"pure": 75.5, "with_defects": 40.8}}, "below_which_half_of_the_heat_is_carried_by_relaxation_times_at_300_K": {"frequency_THz": {"pure": 2.2}, "free_path_nm": {"pure": 810}}, "mean_scattering_rates_of_phonons_at_300_K_per_ns": {"0.5 THz": {"by_the_defects": 0.0049, "by_their_mass_alone": 0.0032, "by_their_bonds_alone": 0.0016, "in_the_pure_crystal": 0.68}, "1 THz": {"by_the_defects": 0.094, "by_their_mass_alone": 0.057, "by_their_bonds_alone": 0.025, "in_the_pure_crystal": 1.9}, "1.5 THz": {"by_the_defects": 0.73, "by_their_mass_alone": 0.36, "by_their_bonds_alone": 0.15, "in_the_pure_crystal": 2.6}, "2 THz": {"by_the_defects": 6.3, "by_their_mass_alone": 1.9, "by_their_bonds_alone": 0.72, "in_the_pure_crystal": 3.8}, "3 THz": {"by_the_defects": 63, "by_their_mass_alone": 20, "by_their_bonds_alone": 22, "in_the_pure_crystal": 22}, "4 THz": {"by_the_defects": 33, "by_their_mass_alone": 10, "by_their_bonds_alone": 15, "in_the_pure_crystal": 30}}}, "lowest_resonance": "none up to 4.9 THz, below which over 90% of the pure crystal's heat is carried", "the_guest's_neighbours": [{"to": "4 Ge", "distance_Å": 2.42, "stretching_constant_eV_per_Å2": 7.3}], "Si's_neighbours_in_the_pure_crystal": [{"to": "4 Ge", "distance_Å": 2.4, "stretching_constant_eV_per_Å2": 7.7}], "principal_stiffnesses_against_moving_that_atom_alone_eV_per_Å2": {"Ga": [11.0, 11.0, 11.0], "Si in the pure crystal": [13.5, 13.5, 13.5]}}, "PBEsol": {"mean_conductivity_at_300_K_without_free_carriers_W_per_m_K": {"pure": 107, "1e17 per cm³": 107, "1e18 per cm³": 106, "1e19 per cm³": 95.9, "1e20 per cm³": 64.3, "1e21 per cm³": 31.3}, "defects_per_cm3_that_lower_it_by": {"a tenth": 9.2e+18, "half": 1.9e+20}, "with_1e20_defects_per_cm3": {"fall_at_300_K_percent": 40, "added_thermal_resistivity_at_300_K_m_K_per_kW": 6.2, "conductivity_at_300_K_with_part_of_the_scattering_W_per_m_K": {"the change of mass alone": 81.1, "the change of the bonds alone": 89.6}, "other_conductivities_W_per_m_K": {"at 200 K": {"pure": 168, "with_defects": 94.6}, "at 400 K": {"pure": 77.5, "with_defects": 49.7}, "at 600 K": {"pure": 48.1, "with_defects": 34.4}, "with boundaries that limit free paths to 20 nm, at 300 K": {"pure": 9.7, "with_defects": 8.12}, "with boundaries that limit free paths to 100 nm, at 300 K": {"pure": 26.1, "with_defects": 17.9}, "with boundaries that limit free paths to 1000 nm, at 300 K": {"pure": 61.0, "with_defects": 35.2}}, "below_which_half_of_the_heat_is_carried_by_relaxation_times_at_300_K": {"frequency_THz": {"pure": 1.9}, "free_path_nm": {"pure": 840}}, "mean_scattering_rates_of_phonons_at_300_K_per_ns": {"0.5 THz": {"by_the_defects": 0.0065, "by_their_mass_alone": 0.004, "by_their_bonds_alone": 0.0021, "in_the_pure_crystal": 0.9}, "1 THz": {"by_the_defects": 0.13, "by_their_mass_alone": 0.075, "by_their_bonds_alone": 0.036, "in_the_pure_crystal": 2.1}, "1.5 THz": {"by_the_defects": 1.3, "by_their_mass_alone": 0.54, "by_their_bonds_alone": 0.23, "in_the_pure_crystal": 2.7}, "2 THz": {"by_the_defects": 30, "by_their_mass_alone": 4.2, "by_their_bonds_alone": 2.2, "in_the_pure_crystal": 7.5}, "3 THz": {"by_the_defects": 42, "by_their_mass_alone": 15, "by_their_bonds_alone": 28, "in_the_pure_crystal": 34}, "4 THz": {"by_the_defects": 33, "by_their_mass_alone": 9.4, "by_their_bonds_alone": 18, "in_the_pure_crystal": 35}}}, "lowest_resonance": "none up to 4.4 THz, below which over 90% of the pure crystal's heat is carried", "the_guest's_neighbours": [{"to": "4 Ge", "distance_Å": 2.41, "stretching_constant_eV_per_Å2": 7.0}], "Si's_neighbours_in_the_pure_crystal": [{"to": "4 Ge", "distance_Å": 2.41, "stretching_constant_eV_per_Å2": 7.2}], "principal_stiffnesses_against_moving_that_atom_alone_eV_per_Å2": {"Ga": [10.3, 10.3, 10.3], "Si in the pure crystal": [12.3, 12.3, 12.3]}}}, "agreement": "At 300 K, 1e20 of these defects per cm³ lower the mean conductivity by 42% in r²SCAN, 43% in HSE06 and 40% in PBEsol. So the methods agree closely on the added resistivity, whose largest value is 1.10 times the smallest. Beside that of the Si that it replaces, the guest's mean stiffness is 17% lower in r²SCAN, 18% lower in HSE06 and 16% lower in PBEsol. In every method the change of mass alone scatters more than that of the bonds. None of them has a resonance in the range that was searched.", "structure": {"host": {"cell_in_Å": {"r²SCAN": {"a": 5.553}, "HSE06": {"a": 5.546}, "PBEsol": {"a": 5.56}}, "sites_in_r²SCAN": [["Ge", "4a", 0.0, 0.0, 0.0], ["Si", "4c", 0.25, 0.25, 0.25]], "starting_structure": "a calculated one from the Materials Project"}, "the_guest's_place_in_r²SCAN_as_fractions_of_the_cell": [0.25, 0.25, 0.25], "nearby_atoms_in_r²SCAN_in_Å_from_the_guest_with_x_along_a_and_y_in_the_plane_of_a_and_b": [["Ga", 0.0, 0.0, 0.0], ["Ge", -1.39, -1.39, -1.4], ["Ge", 1.4, 1.4, -1.4], ["Ge", 1.4, -1.39, 1.39], ["Ge", -1.39, 1.4, 1.39], ["Si", 2.78, 2.78, -0.02], ["Si", -2.78, -2.78, -0.02], ["Si", -2.78, -0.02, -2.78], ["Si", 0.02, 2.78, -2.78], ["Si", 2.78, -0.02, 2.78], ["Si", 0.02, -2.78, 2.78], ["Si", 2.78, -2.78, 0.02], ["Si", -0.02, -2.78, -2.78], ["Si", 2.78, 0.02, -2.78], ["Si", -2.78, 2.78, 0.02], ["Si", -2.78, 0.02, 2.78], ["Si", -0.02, 2.78, 2.78]]}, "notes": {"on all the methods": ["These values are for this defect alone, spread at random, with no clusters or precipitates. The higher concentrations may be far more than the crystal can dissolve.", "A charged defect comes with free carriers or with other defects that balance its charge, and their own scattering is left out, as is any heat that carriers conduct. For a shallow dopant, the free carriers can scatter more than the dopant does.", "Spin–orbit coupling is left out.", "In r²SCAN, the added resistivity at 1e20 per cm³ changes by 1% without the finest mesh of wavevectors, by relaxation times, and by 1.7% if the second neighbours' own force constants come from the strain alone.", "The real material's atoms are disordered, which scatters phonons strongly. This ordered model conducts much better, so a defect lowers its conductivity by a larger share.", "The pure crystal's own force constants and scattering rates were calculated once beforehand, in 105 core-hours, which the runs below leave out.", "VASP prints its BRMIX warning once in a charged cell's first, rough run, since that starts from neutral atoms' density. That one is harmless."]}, "run_times": ["r²SCAN relaxation in VASP, 2 runs (64 to 216 atoms): 348 to 1,012 s each on 32 vCPUs (AMD EPYC, Intel Xeon).", "r²SCAN relaxation in VASP (64 atoms): 167 s on 16 vCPUs (AMD EPYC).", "r²SCAN force constants in VASP (64 atoms): 473 s on 16 vCPUs (AMD EPYC).", "the change in the force constants, and the supercell's stability, 4 runs: 2 to 3 s each on 4 vCPUs (AMD EPYC, Intel Xeon).", "r²SCAN force constants in VASP, 2 runs (216 atoms): 1,202 to 1,415 s each on 32 vCPUs (AMD EPYC, Intel Xeon).", "the T-matrix, and the Boltzmann equation in phono3py, 3 runs: 289 to 298 s each on 16 vCPUs (AMD EPYC, Intel Xeon).", "the scattering's phase shifts, for any resonances, 3 runs: 62 to 84 s each on 16 vCPUs (AMD EPYC).", "HSE06 relaxation in VASP (64 atoms): 394 s on 16 vCPUs (AMD EPYC).", "HSE06 force constants in VASP (64 atoms): 1,288 s on 16 vCPUs (AMD EPYC).", "PBEsol relaxation in VASP (64 atoms): 34 s on 16 vCPUs (AMD EPYC).", "PBEsol force constants in VASP (64 atoms): 149 s on 16 vCPUs (Intel Xeon)."]}